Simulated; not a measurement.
{"formula": "Rb2UPu2S6", "space_group": "C2/m", "property": "effective masses", "method": {"name": "r²SCAN+rVV10 without spin–orbit coupling or phonons, as the bare bands' conductivity masses, averaged over each edge's carriers at 300 K", "program": "The DFT code and BoltzTraP2 26.3.1"}, "notes": ["A carrier's mass is the harmonic mean over directions.", "The distance to the next band is the least at one k-point, among the states within 0.1 eV of the edge.", "The moments are held in their order, which a real crystal may have lost at 300 K. Another order, even of nearly the same energy, can halve or double a heavy mass.", "Values are capped at 50 mₑ. A heavier mass is only rough, and the interpolation's noise can make it far too light.", "In reality an actinide's 5f bands are much changed by spin–orbit coupling and by correlation, which are left out, so the figures for any edge that is made of them are only a rough guide.", "The remaining notes are on the crystal's structure and ground state.", "A partly filled 5f shell has several states in r²SCAN, and a calculation can end in one that is up to 0.1 eV per atom above the lowest, with another gap and another ranking of the magnetic orders.", "The ground state's moments on uranium and plutonium are the spins alone, without the orbital moments that spin–orbit coupling brings. The real moments on uranium and plutonium, and their order, may be quite different, or they may vanish.", "r²SCAN puts the filled 5f levels of uranium and plutonium too high and the empty ones too low, so the real gap may be much wider than r²SCAN's.", "r²SCAN+rVV10 can choose the wrong magnetic order, or give one to a crystal that really has none."], "caution": "Some of these results are doubtful; see the notes after them.", "values": {"electron_mass_mₑ": 9.9, "electron_masses_by_direction_mₑ": {"along a": 5.1, "along b": 9.4, "normal to the ab plane": "over 50"}, "electron_density_of_states_mass_mₑ": 7.8, "effective_density_of_conduction_states_at_300_K_per_cm3": 5.5e+20, "distance_to_the_next_conduction_band_of_its_spin_eV": 0.0, "hole_mass_mₑ": 7.6, "hole_masses_by_direction_mₑ": {"along a": 4.4, "along b": 6.0, "normal to the ab plane": "over 50"}, "hole_density_of_states_mass_mₑ": 13, "effective_density_of_valence_states_at_300_K_per_cm3": 1.1e+21, "distance_to_the_next_valence_band_of_its_spin_eV": 0.0}, "structure": {"cell": {"a": 7.073, "b": 12.369, "c": 8.049, "beta": 107.3}, "sites": [["Rb", "4g", 0, 0.1686, 0], ["U", "2c", 0, 0, 0.5], ["Pu", "4h", 0, 0.3333, 0.5], ["S", "4i", 0.2593, 0, 0.3119], ["S", "8j", 0.2256, 0.1642, 0.6887]], "relaxed_in": "r²SCAN+rVV10", "starting_structure": "a calculated one from the Alexandria database"}, "ground_state": {"method": "r²SCAN+rVV10", "program": "dft", "energy_above_hull_meV_per_atom": 15, "magnetic_order": "antiferromagnetic"}, "notes_on_the_results": {"notes": ["Electrons: 5.07 mₑ along a, 9.36 along b and over 9600 normal to the ab plane, with a harmonic mean of 9.86. Their density-of-states mass, with all bands and valleys, is 7.84 mₑ. At the edge's own wavevector, the next band of its spin lies 0.17 eV higher. Among the states within 0.1 eV of the edge, that vertical distance falls to zero.", "Holes: 4.42 mₑ along a, 5.96 along b and over 6500 normal to the ab plane, with a harmonic mean of 7.61. Their density-of-states mass, with all bands and valleys, is 12.8 mₑ. At the edge's own wavevector, the next band of its spin lies 0.03 eV lower. Among the states within 0.1 eV of the edge, that vertical distance falls to zero.", "HSE06 puts a band edge in another valley, so the masses may differ from these.", "The gap of these bands, 0.64 eV, is well under HSE06's, 2.34, so their edges may be other states than the real ones, or have other shapes.", "The magnetic cell is twice as large as the crystal's primitive cell. That folds the bands, so the next band can be the same one, brought from another wavevector.", "The remaining notes are on the crystal's structure and ground state.", "Relaxing the crystal in its magnetic order failed or led to another order, so its structure is not its own minimum."], "on_the_method": {"known_error": "We have no test on magnets or on bands as narrow as its electrons' and holes', whose masses depend strongly on the functional, and whose real carriers often hop as small polarons."}}, "run_times": {"this_property": ["r²SCAN+rVV10 single point with band energies, 4 runs (22 atoms, 75 k-points, spin-polarised): from 2.7 min (bands at 28 k-points) to 6.2 min (bands at 1 k-point) on 16 vCPUs (AMD EPYC), summing to 15 min.", "r²SCAN+rVV10 single point with band energies, 5 runs (22 atoms, 75 k-points, spin-polarised): from 4.2 min (bands at 28 k-points) to 19 min (bands at 320 k-points) on 32 vCPUs (AMD EPYC), summing to 38 min.", "BoltzTraP2, band interpolation and Boltzmann transport (22 atoms, 26 bands, 448 irreducible k-points): 6 s on 4 vCPUs (AMD EPYC).", "Together these used 24 vCPU-hours."]}}